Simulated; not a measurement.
{"formula": "Sr5In9", "space_group": "R-3m", "property": "relaxed structure and formation energy", "method": {"name": "r²SCAN", "program": "dft", "known_error": "On alloys and other crystals with few anions or none in our tests, it missed measured formation enthalpies by 0.05 eV per atom and volumes by 1.5% on average. Its competing phases and elements may have used any of our builds. Put on one zero, their energies agreed within 0.13 meV per atom in nine of ten, but about one magnetic run in fifty ended in another state."}, "notes": ["A learned potential took the relaxation's first steps, and DFT finished it. No distortion of lower symmetry was looked for, except any that an order of spins or orbitals brings, so the crystal may be unstable against one.", "The hull is built from a list of measured and predicted phases of these elements, in the same method. Most of those were relaxed by a learned potential and then loosely by DFT, which in a few left the potential's cell as it was.", "The states at the Fermi level are averaged over about 0.1 eV.", "A label such as Sr1 counts that element's sites, in the structure's order.", "The formation energy is relative to fcc Sr (ferromagnetic in r²SCAN, unlike the real metal; the moments lower that metal by about 8 meV per Sr atom) and tetragonal In.", "Our list of phases has no other structure of this formula, so none was compared."], "structure": {"cell": {"a": 6.259, "c": 37.468}, "sites": [["Sr", "3a", 0, 0, 0], ["Sr", "6c", 0, 0, 0.183], ["Sr", "6c", 0, 0, 0.2823], ["In", "3b", 0, 0, 0.5], ["In", "6c", 0, 0, 0.3701], ["In", "18h", 0.1609, 0.8391, 0.0998]], "relaxed_in": "r²SCAN", "before_relaxation": {"source": "a guess, made by putting other elements into another crystal's structure, and relaxing or resizing it with learned potentials", "space_group": "R-3m", "cell": {"a": 6.252, "c": 37.275}, "sites": [["Sr", "3a", 0, 0, 0], ["Sr", "6c", 0, 0, 0.1828], ["Sr", "6c", 0, 0, 0.2824], ["In", "3b", 0, 0, 0.5], ["In", "6c", 0, 0, 0.3698], ["In", "18h", 0.1604, 0.8396, 0.0996]]}}, "values": {"formation_energy_eV_per_atom": -0.533, "energy_above_hull_meV_per_atom": 80, "cohesive_energy_eV_per_atom": 2.72, "band_gap_eV": 0.0, "states_at_fermi_level_per_eV_per_atom": 0.38, "unenhanced_sommerfeld_coefficient_mJ_per_K2_per_mol_of_atoms": 0.91, "density_g_per_cm3": 5.77, "volume_Å3_per_atom": 30.26, "magnetic_order": "none", "dimensions_of_bonding": 3, "is_polar": false, "nearest_neighbours_Å": {"In–In": 3.01, "Sr–In": 3.29}, "neighbours": {"Sr1": "12 In (6 at 3.87 and 6 at 4.13 Å) and 6 Sr at 4.09 Å", "Sr2": "12 In (3 at 3.57 and 9 at 3.66 Å) and 4 Sr (1 at 3.72 and 3 at 3.81 Å)", "Sr3": "10 In (1 at 3.29, 6 at 3.62 and 3 at 3.65 Å) and 4 Sr (1 at 3.72 and 3 at 4.09 Å)", "In1": "6 In at 3.13 Å and 6 Sr at 3.66 Å [icosahedron]", "In2": "3 In at 3.01 Å and 7 Sr (1 at 3.29, 3 at 3.65 and 3 at 3.87 Å)", "In3": "6 In at 3.01 to 3.24 Å and 6 Sr (5 at 3.57 to 3.66 and 1 at 4.13 Å) [icosahedron]"}, "lowest_mixture_of_other_formulas": [{"formula": "SrIn2", "space_group": "P6_3/mmc", "share_of_atoms": 0.857, "formation_energy_eV_per_atom": -0.621, "structure_is_from": "the Materials Project"}, {"formula": "SrIn", "space_group": "Fdd2", "share_of_atoms": 0.143, "formation_energy_eV_per_atom": -0.564, "structure_is_from": "the Materials Project"}], "energy_above_that_mixture_meV_per_atom": 80}, "notes_on_the_results": {"notes": ["The relaxed crystal is itself among the listed phases, one built by analogy with a form of Sr₅Al₉.", "No moments survive from a start with parallel spins."]}, "run_times": {"relaxation_and_ground_state": ["The learned potential PET-MAD, first guess at the structure, which DFT may not use (14 atoms): 21 s on 4 vCPUs (AMD EPYC).", "r²SCAN single point, 3 runs (14 atoms): from 8 s (100 k-points, light settings) to 19 s (100 k-points, spin-polarised, light settings) on 4 vCPUs, summing to 46 s.", "r²SCAN single point (14 atoms, 256 k-points): 9 s on 16 vCPUs (AMD EPYC).", "r²SCAN relaxation (14 atoms, 100 k-points, 4 steps): 8 s on 16 vCPUs (AMD EPYC).", "r²SCAN single point with band energies (14 atoms, 128 k-points, bands at 80 k-points): 25 s on 16 vCPUs (AMD EPYC).", "Together these used 16 vCPU-minutes."]}}